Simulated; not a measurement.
{"formula": "MgZn3S4", "space_group": "P-43m", "property": "point defect", "of": {"defect": "Zn on Mg's site"}, "method": {"name": "HSE06 supercell at one k-point, with the atoms held where r²SCAN left them after a search in PBEsol, and corrected for its size", "program": "VASP 6.6.1, with our DFT code for the band gap and the permittivities, and pydefect 0.10.1 for the correction", "known_error": "This sort of defect wasn't checked systematically, but donors' levels deeper than 0.1 eV were 0.3 eV from measured ones on average, and anion vacancies' 0.5 eV."}, "notes": ["An electron that might trap itself beside it wasn't sought. Only the nearest neighbours are listed, so longer bonds may be left out.", "The remaining notes are on the crystal's structure and ground state.", "The gap in r²SCAN is typically 20 to 30% too narrow, by our tests."], "caution": "Some of these results are doubtful; see the notes after them.", "structure": {"cell": {"a": 5.458}, "sites": [["Mg", "1a", 0, 0, 0], ["Zn", "3c", 0, 0.5, 0.5], ["S", "4e", 0.2562, 0.2562, 0.2562]], "relaxed_in": "r²SCAN", "starting_structure": "a calculated one from the Materials Project"}, "values": {"host_band_gap_eV": 3.57, "stable_charges": [0], "transition_levels": []}, "ground_state": {"method": "r²SCAN", "program": "our DFT code", "energy_above_hull_meV_per_atom": 19, "magnetic_order": "none"}, "notes_on_the_results": {"notes": ["Charges from +2 to −2 were calculated, in a supercell of 48 atoms whose images lie 9.5 Å apart. There, at one mean-value k-point, away from Γ, VASP relaxed 18 defect structures with PBEsol, and then, with r²SCAN, the best at each charge that the defect held. A relaxation stops, often at its first step in the second functional, once it is predicted to gain under 4 meV more in the first or 8 meV in the second, and that gain is counted. One that runs out of steps may have up to 50 meV left. The size correction (after Kumagai and Oba) uses a static permittivity of 8.0.", "VASP then ran HSE06 on two of the defect's structures and on the perfect cell, with the atoms held. Those are the states that were stable in r²SCAN or might become so, and the hybrid hasn't tested any other charge. The valence-band top is the perfect cell's highest level, moved by r²SCAN's step from its k-point to the true top, and the gap of 3.6 eV is HSE06's by our DFT code.", "The defect is neutral at every Fermi level, with no level found in the gap. No positive state was found to be stable in the gap (though the crossing (+2/0) lies only 0.15 eV inside the valence band). No negative state was found to be stable in the gap.", "Counting from the valence-band top, the study from r²SCAN's energies, in the same gap, has no level in the gap.", "At a charge of 0, it has 4 S at 2.33 Å, where Mg had 4 S at 2.42 Å.", "HSE06 often makes so wide a gap too narrow, by a few tenths of an eV or, in the widest, by over 2 eV, so levels may lie further from one edge or both than is given, and one just inside the true gap may be missed."]}, "run_times": {"this_property": ["Our DFT code, r²SCAN single point (8 atoms, 54 k-points): 6 s on 4 vCPUs (AMD EPYC).", "Our DFT code, HSE06 single point with band energies (8 atoms, 54 k-points, bands at 1 k-point): 13 s on 16 vCPUs (AMD EPYC).", "Our DFT code, r²SCAN single point with band energies (8 atoms, 108 k-points, bands at 4 k-points): 4 s on 4 vCPUs (AMD EPYC).", "Our DFT code, r²SCAN DFPT Γ-point phonons, permittivity and Born charges with their ground state (8 atoms, 5×5×5 k-mesh, further k-points of its own for the field's response): 27 s on 16 vCPUs (Intel Xeon).", "pydefect, finite-size charge corrections, 22 runs: 2 to 3 s each on 4 vCPUs (Intel Xeon), summing to 46 s.", "Its runs, timed or not, include those on the perfect crystal, and the semilocal search for the defect's structures."]}}